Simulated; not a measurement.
{"formula": "LuVO4", "space_group": "I4_1/a", "property": "vacancy", "of": {"defect": "Lu vacancy", "charge": 0}, "method": {"name": "r²SCAN supercell, relaxed in a fixed cell", "program": "dft", "known_error": "In 25 pure metals the vacancy's energy was 0.3 eV from the measured one on average and up to 1.1 eV off, and five vacancies other than O's in compounds with a gap were 0.2 to 1.1 eV too low; no alloy or metallic compound was checked, and of magnetic compounds only two oxides, whose O vacancies were 0.3 and 0.9 eV too high."}, "notes": ["It is in a supercell of 108 atoms that repeats every 11.0 Å.", "In the compound the chemical potential of Lu is at most its element's, and wherever it is lower, the vacancy costs less by as much.", "Only the neutral defect was calculated, though in a crystal with a gap a charged one may cost less.", "The remaining notes are on the crystal's structure and ground state.", "A real form can lie above another if it is made at high pressure or temperature. DFT can also misrank two forms, as r²SCAN puts rutile above anatase, and hcp Co above bcc.", "In our tests on thirteen oxides of pentavalent V, the gap in r²SCAN was from 13% narrower than the measured one to 30% wider, and more often wider."], "caution": "Some of these results are doubtful; see the notes after them.", "values": {"formation_energy_with_its_atom_put_in_its_element_eV": 14.8, "the_same_with_no_atom_moved_eV": 16.48, "element_as": "hcp Lu (space group P6_3/mmc, ferromagnetic in r²SCAN, unlike the real metal; the moments lower that metal by about 25 meV per Lu atom)", "change_of_net_moment_muB": 1.0}, "structure": {"origin_choice": 2, "cell": {"a": 4.97, "c": 10.992}, "sites": [["Lu", "4a", 0, 0.25, 0.125], ["V", "4b", 0, 0.25, 0.625], ["O", "16f", 0.1502, 0.006, 0.2938]], "relaxed_in": "r²SCAN", "starting_structure": "a calculated one from the Materials Project"}, "ground_state": {"method": "r²SCAN", "program": "dft", "energy_above_hull_meV_per_atom": 21, "magnetic_order": "none"}, "notes_on_the_results": {"notes": ["Relaxing moves the nearest atoms: 8 O by between 0.11 Å inwards and 0.26 Å outwards. That counts only the distance from the site, and the whole move is up to 0.83 Å. The distances that shorten by 0.4 Å or more, to under 3.6 Å, are 2 O–V from 2.84 to 2.16 Å, 1 O–O from 2.85 to 1.32 Å, 2 Lu–O from 3.56 to 3.15 Å, 2 O–V from 3.88 to 3.01 Å, 2 O–V from 3.91 to 3.46 Å, 2 O–O from 3.49 to 2.93 Å and 2 more, which may include new bonds.", "The crystal's gap in r²SCAN is 2.94 eV, and the vacancy leaves 1.0 empty states in it, about 1.0 eV above the valence band, and 4.0 empty states in it, about 2.6 eV above the valence band.", "Many real oxides, nitrides and halides trap a hole on one or two anions beside a cation's vacancy, and a functional without exact exchange tends to spread it. So such a vacancy's empty levels may lie much deeper in the gap, and nothing here shows that it is a shallow acceptor.", "A learned potential (PET-OMat) gave DFT its first guess. It also pushed the atoms around this vacancy to look for other minima, and the lowest that it reached in that way led DFT to the form that counts. Such a search can miss a still lower one. Four further starting structures for DFT had a new bond between two of the vacancy's anions. Those gave no clearly lower form. Also relaxed: the same site from a starting structure with bonded anions, 0.12 eV higher (its largest move is O's 1.68 Å, its shortest new contact is O–O at 1.31 Å and its highest filled level lies about 0.6 eV above the valence band); the same site from a starting structure with bonded anions, 0.20 eV higher (its largest move is O's 0.97 Å and its shortest new contact is O–O at 1.43 Å); the same site from its first guess, 0.82 eV higher (its largest move is O's 0.23 Å); the same site from a starting structure with bonded anions, 0.89 eV higher.", "The remaining notes are on the crystal's structure and ground state.", "The crystal lies 21 meV per atom above another structure of this formula, a measured one (COD 9013518) in space group I4_1/amd."]}, "run_times": {"this_property": ["The learned potential PET-OMat, relaxations of a supercell with a vacancy (107 atoms, 1 defect position): 2.5 min on 16 vCPUs (AMD EPYC).", "r²SCAN relaxation in a fixed cell, 13 runs (4 k-points): from 40 s (107 atoms, 5 steps) to 3.4 min (107 atoms, spin-polarised, 13 steps) on 16 vCPUs (AMD EPYC), summing to 25 min.", "r²SCAN single point, 15 runs (107 atoms, spin-polarised): from 45 s (4 k-points) to 7.1 min (3×3×3 k-mesh) on 16 vCPUs (AMD EPYC), summing to 23 min.", "r²SCAN single point, 2 runs (12 atoms): 6 s (36 k-points) and 11 s (243 k-points) on 4 vCPUs (AMD EPYC).", "Together these used 13 vCPU-hours.", "Its runs, timed or not, include those on the perfect crystal, but not any shared ones behind its element's energy."]}}